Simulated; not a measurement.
{"material": "Ce(001) on Mo-ended Mo₂B(001) (CuAl₂ structure)", "family": "metal films on borides", "design": {"metal": "Ce(001)", "substrate": "Mo2B(001):Mo"}, "method": "The DFT code. r²SCAN+rVV10 with PAW at 450 eV, with spin where the film is Fe, Co, Ni or Cr. A film of four planes (six for Ga, Sb and Bi) is strained to share a cell with the ceramic's slab, usually of up to 140 atoms. PET-MAD picks the best of 16 placings, and DFT relaxes the ceramic's upper half and the film's two nearest planes, with the rest of the film rigid. Each material's crystal and surface energy were calculated once beforehand, and aren't among a design's timed runs.", "check_against_measurements": {"summary": "The work of adhesion was compared with published wetting, mostly read at second hand (Samsonov 1973, Passerone 2006 and 2007, and others). Nearly all is of liquid drops, whose works were divided by 0.78, the median ratio of the liquids' measured tensions to the calculated surface energies. On 18 pairs, changes were 1.21 J/m² off, against 1.36 for predicting none. All 18 were calculated to wet fully, though 13 were measured at over 90°, perhaps on oxidised faces. Each value is then twice the metal's surface energy, whatever the substrate. With one disputed pair, Cu on TiB₂, the method is no better than predicting no change. The height is unchecked. Those pairs are all on TiB₂, ZrB₂ and HfB₂, so the other borides are unchecked, as are films of Sb, Bi and compounds.", "properties": {"work of adhesion": {"bar": "missed, with an error in a change of 1.21 J/m² where at most 0.45 was allowed, and 55% of signs right where 80% were needed", "least_change_taken_as_resolved": "1.3 J/m²"}}}, "no_result": "A structure did not settle.", "run_times": ["search of a film's placings with PET-MAD (144 atoms): 157 s on 16 vCPUs (AMD EPYC).", "r²SCAN+rVV10 relaxation of a slab, 13 runs (48 to 144 atoms): 4,981 to 9,046 s each on 16 vCPUs (AMD EPYC, Intel Xeon).", "r²SCAN+rVV10 relaxation of a slab (96 atoms): 349 s on 16 vCPUs (Intel Xeon)."]}